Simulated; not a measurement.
{"step": "Ta(NH3)F5* → Ta(NH3)F4* + F*", "face": "ε-TaN(10-11)", "about": "Part of a network of reactions for the thermal atomic layer deposition of TaN on itself. The slab was cut from the crystal at rev-vdW-DF2's lattice (a = 5.210, c = 2.913 Å), and is 9.2 Å thick, with its lowest 58% of atoms held and N outermost. In rev-vdW-DF2 it had the lowest surface energy of 12 endings with the film's own formula, of 4 low-index faces that aren't polar, each in its smallest cell. In rev-vdW-DF2's tests of this slab with Cl, CO and an adatom, a finer k-mesh than the energies' moved an energy of adsorption by up to 0.02 eV (0.7%), a wider cell (where the site was the same) by 0.006 eV (0.3%), and more held layers by 0.03 eV (1.1%), where the percentages are of those energies' mean size. Vibrations are taken on a rigid slab, so by the reduced mass the stretch of a bond to one of its N, other than H's, can be a quarter or more too low. The film is taken to be this form of the crystal, though it may grow in another, or be amorphous.", "method": "Plane-wave PAW DFT in our DFT code. rev-vdW-DF2 made the structures and vibrations, from starts that learned potentials proposed, and r²SCAN+rVV10, optB88-vdW and RPBE are single points on those structures. optB88-vdW is close kin to rev-vdW-DF2, so their agreement shows little, and RPBE has no dispersion, so it binds large fragments too weakly. A star marks what is adsorbed. Each fragment is alone in its cell on a clean face, where a film that grows is crowded and rough. Energies are electronic, with no zero-point energy unless they say so. The slab is Ta48N48, with its lowest 56 atoms held, in a cell of 1.12 nm² by 27.5 Å, with a dipole correction. Its k-mesh is 2×2 shifted for structures and 3×3 shifted for energies, which are extrapolated from a Gaussian smearing of 0.2 eV. Each energy had a search for lower electronic states. rev-vdW-DF2's also tested for a magnet, and the other methods have spin only where it found one. Wavenumbers are with the slab held still, so by the reduced mass the stretch of a bond to one of its atoms is too low, by up to about half where that atom is much the lighter. Reactants and products are each at their lowest found, and apart, from runs that aren't among those timed here. Atoms count as bonded within 1.22 times the sum of their covalent radii plus 0.1 Å, and hollows of different stacking aren't told apart.", "search": "The learned potential PET-MAD began 18 scans and 40 guesses with the bonds half made, and refined the lowest, which it also tried at 24 other places. Another learned potential climbed from 32 copies of the lowest tops. DFT tried 3 of the lowest paths, and a lower one may exist. Moves between sites and conformers are taken to be faster than the step. One calculator jumped between all these structures, which is the likely cause of any warning on its trajectory's energy.", "known_errors": ["Against 15 barriers of small molecules on Ru, Rh, Ir and NiAl, derived from measurements (three are those of functionals that match molecular beams, one of them RPBE), the mean absolute error was 0.41 eV (46% of the mean size) in rev-vdW-DF2, 0.50 (55%) in r²SCAN+rVV10, 0.35 (39%) in optB88-vdW and 0.16 (18%) in RPBE. On average rev-vdW-DF2 put the 7 from the gas 0.56 eV (77%) too low, the 5 splittings on the surface 0.29 eV (31%) too low and the 3 recombinations 0.28 eV (22%) too high. In rev-vdW-DF2, 29 differences between them of over 0.2 eV (0.87 on average) were 58% off, and 86% had the right sign. So rev-vdW-DF2 missed our pass mark (0.2 eV and 25%, with differences under 50% off and 85% right in sign). RPBE met it. Trends between faces are barely tested. No measured case had a halogen, a precursor or a large ligand, or was on Mo or a silicide.", "In all 26 whole reactions that were checked against tabulated enthalpies (of metal halides, carbonyls and RuO₄), all four methods put the way from the gaseous precursor to the film too far uphill, by a mean 1.6 to 1.9 eV a molecule (47% to 57% of the mean size). Their spread doesn't show this error, and how it's shared among the steps is unknown.", "A random 162 steps were searched again on PET-MAD alone, about three times as hard and from another seed. In rev-vdW-DF2 its top was over 0.1 eV lower (about 14% of a typical barrier) in 24, and that much higher in 11. Only 10 of the lower ones were converged saddles that lead to the products, and those were at most 0.5 eV lower.", "As a test of the program alone, VASP made r²SCAN+rVV10 single points on the same structures for 1099 steps of smaller fragments without spin. Its barriers differed from our DFT code's by a mean 0.004 eV (0.6% of their mean size), and by at most 0.03."], "outcome": "The top is a saddle that was converged on DFT's forces, with a negative curvature along its mode. DFT relaxations from its two sides gave the structures before and after it. Those could stop at 0.05 eV/Å, so either may be a shelf and no true minimum.", "top_above_the_reactants_eV": {"rev-vdW-DF2": 0.27, "r²SCAN+rVV10": 0.33, "optB88-vdW": 0.25, "RPBE": 0.18, "range": "0.15 eV, 58% of their mean size (0.08 eV without RPBE)"}, "reaction_energy_eV": {"rev-vdW-DF2": -0.97, "r²SCAN+rVV10": -1.0, "optB88-vdW": -0.98, "RPBE": -1.06, "range": "0.09 eV, 9% of their mean size (0.03 eV without RPBE)", "signs": "agree"}, "rates": {"about": "By transition-state theory, at kT/h over the highest in free energy of the top and the two sides, with no tunnelling, diffusion or count of equivalent paths. Where two fragments meet, a constant is per site, and is to be multiplied by both coverages. The adsorbate's atoms vibrate harmonically on a rigid slab, with imaginary modes and those under 50 cm⁻¹ raised to that, which understates the entropy of what is loosely bound.", "°C": [200, 300, 400], "forward": {"rev-vdW-DF2_zero_point_change_to_the_top_eV": -0.02, "rev-vdW-DF2_prefactor_over_the_top_at_300_°C_per_s": "6.4e+12", "log10_rate_constant_per_s": {"rev-vdW-DF2": [10.2, 10.6, 11.0], "r²SCAN+rVV10": [9.5, 10.1, 10.5], "optB88-vdW": [10.3, 10.8, 11.1], "RPBE": [11.1, 11.4, 11.6], "range": [1.6, 1.3, 1.1], "range_without_RPBE": [0.8, 0.7, 0.6]}}, "backward": {"rev-vdW-DF2_zero_point_change_to_the_top_eV": 0.01, "rev-vdW-DF2_prefactor_over_the_top_at_300_°C_per_s": "1.7e+12", "log10_rate_constant_per_s": {"rev-vdW-DF2": [-1.1, 1.2, 2.9], "r²SCAN+rVV10": [-2.0, 0.5, 2.2], "optB88-vdW": [-1.0, 1.3, 2.9], "RPBE": [-1.1, 1.2, 2.9], "range": [1.0, 0.8, 0.7], "range_without_RPBE": [1.0, 0.8, 0.7]}}}, "in_rev-vdW-DF2": {"apart": {"Ta(NH3)F5*": "Ta to 1 N and 4 Ta; F to 1 Ta (×3)", "Ta(NH3)F4*": "Ta to 1 N and 4 Ta; F to 1 Ta (×3)", "F*": "F to 1 Ta"}, "along_the_path": {"before": {"eV_against_the_top_on_the_structures_mesh": -0.26, "parting_Ta1–F2_Å": 2.17, "bonded": "Ta to 1 N and 4 Ta; F to 1 Ta (×3)"}, "top": {"eV_against_the_top_on_the_structures_mesh": 0.0, "parting_Ta1–F2_Å": 2.99, "bonded": "Ta to 1 N and 3 Ta; F to 1 Ta (×3)"}, "after": {"eV_against_the_top_on_the_structures_mesh": -0.92, "parting_Ta1–F2_Å": 4.03, "bonded": "Ta to 1 N and 3 Ta; F to 2 Ta; F to 1 Ta (×2)"}}, "at_the_top": {"bonds_to_the_slab_Å": {"Ta1–N(s)": [2.15], "Ta1–Ta(s)": [2.94, 3.34, 3.41], "F2–Ta(s)": [1.95], "F3–Ta(s)": [2.22], "F4–Ta(s)": [2.02]}, "own_bonds_Å": {"Ta1–F3": 2.06, "Ta1–F4": 2.23, "Ta1–F5": 1.94, "Ta1–F6": 1.87, "Ta1–N7": 2.25}, "bader_charge_e": -0.8, "bader_charges_e": {"Ta1": 2.51, "F2": -0.71, "F3": -0.74, "F4": -0.71, "F5": -0.66, "F6": -0.65, "N7": -1.06}, "work_function_eV": {"clean": 4.28, "with_it": 4.28}, "d_band_centre_of_the_bonded_atoms_when_clean_eV": 0.9, "largest_move_of_a_slab_atom_Å": 0.26, "wavenumbers_cm-1": "55i 54 82 94 102 128 160 169 189 203 208 223 238 254 291 313 378 396 476 505 566 621 675 725 1209 1569 1605 3309 3409 3449", "structure_Å": "Ta1 0.00 0.00 1.59; F2 -1.20 -2.73 1.41; F3 -2.01 -0.16 1.17; F4 -0.88 2.05 1.45; F5 -0.78 0.25 3.34; F6 1.55 0.96 2.02; N7 0.93 -1.62 2.84; H8 0.89 -1.35 3.83; H9 1.90 -1.82 2.57; H10 0.38 -2.48 2.71; Ta(s) 0.55 0.10 -1.30; Ta(s) -0.64 2.65 -0.46; Ta(s) -0.74 -2.52 -0.47; N(s) 0.89 -1.38 0.19; Ta(s) -2.94 0.05 -0.83"}}, "run_times": ["a search for a fragment's poses with the learned potential PET-MAD (106 atoms): 953 s on 16 vCPUs (Intel Xeon).", "a search for a step's saddles with the learned potential PET-MAD (106 atoms): 898 s on 16 vCPUs (AMD EPYC).", "rev-vdW-DF2 search for a saddle and its ends in our DFT code, with the learned potential PET-MAD choosing the steps, 2 runs (106 atoms): 982 to 2,745 s each on 16 vCPUs (AMD EPYC, Intel Xeon).", "rev-vdW-DF2 relaxation of a slab in our DFT code (96 atoms): 72 s on 16 vCPUs (AMD EPYC).", "rev-vdW-DF2 single point on a slab in our DFT code, with a search for lower electronic states, 3 runs (96 to 106 atoms): 88 to 708 s each on 16 vCPUs (AMD EPYC, Intel Xeon).", "r²SCAN+rVV10 single point on a slab in our DFT code, with a search for lower electronic states, 2 runs (96 to 106 atoms): 280 to 330 s each on 16 vCPUs (AMD EPYC).", "optB88-vdW single point on a slab in our DFT code, with a search for lower electronic states, 2 runs (96 to 106 atoms): 127 to 174 s each on 16 vCPUs (Intel Xeon).", "RPBE single point on a slab in our DFT code, with a search for lower electronic states, 2 runs (96 to 106 atoms): 82 to 103 s each on 16 vCPUs (Intel Xeon).", "searches for saddles and their ends with a learned potential, and not DFT (106 atoms): 35 s on one shared H100.", "rev-vdW-DF2 force constants of an adsorbate by finite differences in our DFT code, 2 runs (106 atoms): 762 to 1,782 s each on 16 vCPUs (AMD EPYC, Intel Xeon)."]}